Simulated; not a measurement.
{"formula": "Cu2HgSiSe4", "space_group": "Pmn2_1", "property": "vacancy", "of": {"defect": "Cu vacancy", "charge": 0}, "method": {"name": "r²SCAN supercell, relaxed in a fixed cell", "program": "dft", "known_error": "In 25 pure metals the vacancy's energy was 0.3 eV from the measured one on average and up to 1.1 eV off, and five vacancies other than O's in compounds with a gap were 0.2 to 1.1 eV too low; no alloy or metallic compound was checked, and of magnetic compounds only two oxides, whose O vacancies were 0.3 and 0.9 eV too high."}, "notes": ["It is in a supercell of 64 atoms that repeats every 12.4 Å.", "In the compound the chemical potential of Cu is at most its element's, and wherever it is lower, the vacancy costs less by as much.", "This functional tends to spread holes that may really be localised, with a distortion and a deep level, and no starting structure was made to localise a single one.", "Only the neutral defect was calculated, though in a crystal with a gap a charged one may cost less.", "The values leave out spin–orbit coupling.", "The remaining notes are on the crystal's structure and ground state.", "r²SCAN puts Cu's and Ag's filled d levels too high, so such a compound's gap is typically 0.6 to 1.1 eV too narrow, and can close."], "caution": "Some of these results are doubtful; see the notes after them.", "values": {"formation_energy_with_its_atom_put_in_its_element_eV": 0.08, "the_same_with_no_atom_moved_eV": 0.31, "element_as": "fcc Cu (space group Fm-3m)", "change_of_net_moment_muB": null}, "structure": {"cell": {"a": 8.035, "b": 6.81, "c": 6.589}, "sites": [["Cu", "4b", 0.2517, 0.1738, 0], ["Hg", "2a", 0, 0.6493, 0.002], ["Si", "2a", 0, 0.3214, 0.4939], ["Se", "2a", 0, 0.2886, 0.8426], ["Se", "2a", 0, 0.6492, 0.4066], ["Se", "4b", 0.2268, 0.1574, 0.3642]], "relaxed_in": "r²SCAN", "starting_structure": "a calculated one from the Materials Project"}, "ground_state": {"method": "r²SCAN", "program": "dft", "energy_above_hull_meV_per_atom": 0, "magnetic_order": "none"}, "notes_on_the_results": {"notes": ["Relaxing moves the nearest atoms: 4 Se by 0.09 Å inwards on average.", "It has no moment in this cell, where both spins share an odd number of electrons equally, though a lone vacancy would have at least one unpaired. The crystal's gap in r²SCAN is 0.30 eV, and the vacancy leaves 1.0 holes in the valence band or near it. Electrons or holes crowd the band of so small a cell, and an estimate of that, 0.18 eV, has been taken off the energy. Even so, the vacancy's energy can lie 0.5 eV from a lone one's.", "A learned potential (PET-OMat) gave DFT its first guess, and found no other low minimum by pushing the atoms around this vacancy."]}, "run_times": {"this_property": ["The learned potential PET-OMat, relaxations of a supercell with a vacancy (63 atoms, 1 defect position): 41 s on 16 vCPUs (AMD EPYC).", "r²SCAN relaxation in a fixed cell, 2 runs (2×2×2 k-mesh, 5 steps): 66 s (63 atoms) and 77 s (64 atoms) on 16 vCPUs (AMD EPYC).", "r²SCAN single point, 4 runs (63 atoms): from 47 s (2×2×2 k-mesh) to 2.4 min (3×3×3 k-mesh) on 16 vCPUs (AMD EPYC), summing to 6.2 min.", "r²SCAN single point, 2 runs (16 atoms): 23 s (32 k-points) and 56 s (108 k-points) on 4 vCPUs (AMD EPYC).", "Together these used 2.6 vCPU-hours.", "Its runs, timed or not, include those on the perfect crystal, but not any shared ones behind its element's energy."]}}